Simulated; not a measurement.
{"formula": "Hf12TiAl3", "space_group": "P4/mmm", "property": "orbital make-up of the electronic states", "method": {"name": "r²SCAN, with Löwdin's projections of the states", "program": "our DFT code", "known_error": "In our tests on 61 crystals, our DFT code and VASP agreed within 0.05 eV on a centre and 1 point on a share nine times in ten, but another choice of orbitals often changes a share by 10 to 60% of itself, and typically moves a centre by 0.1 eV, or by 0.3 for an early metal's d and 0.7 for a metal's p."}, "notes": ["Our DFT code projects the states on free atoms' orbitals, made orthogonal by Löwdin's method, and our own script averages over energy, so counts and shares are approximate.", "A shell's centre is the mean energy of the middle 80% of its filled states, over all its element's atoms, and its marks are the means around their 10% and 90% points. Its count includes its share of the bonds, so a formally empty shell has one too.", "Energies are from the Fermi level, and states are counted down to −17 eV. A shell may have gaps between its marks, so its centre is a mean and needn't be a level. Weight in a distant band can pull a mark far out, and the centre too.", "Densities of states are of both spins, and are converged to about 5%, except beside narrow peaks and in dips. Those at the Fermi level are averaged over about 0.1 eV, so beside a steep edge they take in its tail.", "The rest of the states lies in shells that aren't named, such as most elements' outer s, or in no orbital, as between the atoms. Most metals' empty p shells aren't projected on, so their neighbours' counts and shares take in part of that weight.", "These states are calculated without spin–orbit coupling, which would split Hf 5d."], "values": {"filled_shells": {"Hf 5d": {"electrons_per_atom": 3.1, "centre_eV": -1.68, "lower_mark_eV": -3.9, "upper_mark_eV": -0.3}, "Ti 3d": {"electrons_per_atom": 2.7, "centre_eV": -1.25, "lower_mark_eV": -2.8, "upper_mark_eV": -0.2}, "Al 3p": {"electrons_per_atom": 2.4, "centre_eV": -2.63, "lower_mark_eV": -5.0, "upper_mark_eV": -0.9}}, "states_at_the_fermi_level_per_eV_per_atom": 0.94, "mean_states_per_eV_per_atom_in_ranges_from_the_fermi_level": {"−1.5 to 0 eV": 0.94, "−0.3 to 0 eV": 1.02, "0 to 0.3 eV": 0.78, "0 to 1.5 eV": 0.96}, "shares_at_the_fermi_level_percent": {"Hf 5d": 73, "Ti 3d": 9, "Al 3p": 6, "the rest": 12}, "states_at_the_fermi_level_per_eV_per_atom_of_its_element": {"Hf 5d": 0.92, "Ti 3d": 1.37, "Al 3p": 0.3}}, "structure": {"cell": {"a": 4.341, "c": 17.372}, "sites": [["Hf", "1a", 0, 0, 0], ["Hf", "1b", 0, 0, 0.5], ["Hf", "2g", 0, 0, 0.2535], ["Hf", "4i", 0, 0.5, 0.1267], ["Hf", "4i", 0, 0.5, 0.3765], ["Ti", "1c", 0.5, 0.5, 0], ["Al", "1d", 0.5, 0.5, 0.5], ["Al", "2h", 0.5, 0.5, 0.2517]], "relaxed_in": "r²SCAN", "starting_structure": "a calculated one from the Alexandria database"}, "ground_state": {"method": "r²SCAN", "program": "our DFT code", "energy_above_hull_meV_per_atom": 42, "magnetic_order": "none"}, "notes_on_the_results": {"notes": ["Within 1.5 eV of the Fermi level the density of states, per eV and atom and averaged over about 0.1 eV, is highest (1.23) at +0.45 eV. It stays above half of that from −2.28 to +1.38 eV, which reaches beyond those 1.5 eV. Within 1.5 eV of the Fermi level it is lowest (0.40) at the upper end of that range."]}, "run_times": {"this_property": ["Our DFT code, r²SCAN single point with density of states (16 atoms, 192 k-points, 900-point k-mesh for the density of states): 1.8 min on 16 vCPUs (Intel Xeon)."]}}